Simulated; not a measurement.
{"formula": "Ni3RhAl4", "space_group": "P4/mmm", "property": "electric field gradients and quadrupole couplings", "method": {"name": "r²SCAN", "program": "our DFT code", "known_error": "In our tests on 74 crystals, 83 quadrupole couplings of various elements lay typically 10% from the measured ones, and within 25% four times in five, though small ones can be far off."}, "notes": ["The gradients are for atoms at rest. Vzz is the tensor's principal value of largest size. A coupling is the size of eQVzz/h, for the isotope's tabulated quadrupole moment Q (Stone, IAEA, INDC(NDS)-0833, 2021). A site's number counts its element's sites in the structure's order."], "caution": "Some of these results are doubtful; see the notes after them.", "values": {"sites": {"Ni1": {"Vzz_1e21_V_per_m2": -0.82, "asymmetry": 0.0, "isotope": "61Ni", "quadrupole_coupling_size_MHz": 3.23, "highest_NQR_line_MHz": 1.61}, "Ni2": {"Vzz_1e21_V_per_m2": -0.44, "asymmetry": 0.0, "isotope": "61Ni", "quadrupole_coupling_size_MHz": 1.72, "highest_NQR_line_MHz": 0.86}, "Rh": {"Vzz_1e21_V_per_m2": 3.51, "asymmetry": 0.0}, "Al1": {"Vzz_1e21_V_per_m2": -0.19, "asymmetry": 0.0, "Vzz_axis": "along c", "isotope": "27Al", "quadrupole_coupling_size_MHz": 0.672, "highest_NQR_line_MHz": 0.202}, "Al2": {"Vzz_1e21_V_per_m2": -0.13, "asymmetry": 0.0, "Vzz_axis": "along c", "isotope": "27Al", "quadrupole_coupling_size_MHz": 0.47, "highest_NQR_line_MHz": 0.141}}}, "structure": {"cell": {"a": 2.901, "c": 11.532}, "sites": [["Ni", "1a", 0, 0, 0], ["Ni", "2g", 0, 0, 0.2456], ["Rh", "1b", 0, 0, 0.5], ["Al", "2h", 0.5, 0.5, 0.1223], ["Al", "2h", 0.5, 0.5, 0.3668]], "relaxed_in": "r²SCAN", "starting_structure": "a calculated one from the Alexandria database"}, "ground_state": {"method": "r²SCAN", "program": "our DFT code", "energy_above_hull_meV_per_atom": 12, "magnetic_order": "none"}, "notes_on_the_results": {"notes": ["At Al1, a coarser mesh of k-points changes the gradient by 7%.", "At Al2, a coarser mesh of k-points changes the gradient by 6%.", "By Löwdin's projections, Al1's p orbital along the axis of Vzz holds 0.83 electrons, and the two across it 0.82 each on average; Al2's p orbital along the axis of Vzz holds 0.78 electrons, and the two across it 0.77 each on average. These counts move charge from anions to cations, so they compare only between sites with like neighbours, and to about 0.03 electron. In our tests an imbalance of under 0.2 electron followed the gradient poorly.", "The gradient at Ni1 and Ni2 is less sure than the known error says. In our repeats of gradients over 0.3 × 10²¹ V/m² that passed our other checks, our DFT code's and VASP's sizes differed by over a quarter at 17 of 48 sites of Ni and 12 of 44 of Ir, against 4% of all others.", "At Ni1, Ni2 and Rh, a coarser mesh of k-points may change the gradient by up to a quarter, or by 0.04 × 10²¹ V/m² where it is small."]}, "run_times": {"this_property": ["Our DFT code, r²SCAN single point with electric field gradients (8 atoms, 3,920 k-points): 13 s on 16 vCPUs (AMD EPYC).", "Our DFT code, r²SCAN single point with electric field gradients (8 atoms, 1,936 k-points): 28 s on 4 vCPUs (AMD EPYC).", "Our DFT code, r²SCAN single point (8 atoms, 864 k-points): 22 s on 4 vCPUs (AMD EPYC).", "Together these used 6.8 vCPU-minutes."]}}